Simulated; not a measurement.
{"formula": "LaAgSb2", "space_group": "P4/nmm", "property": "the elastic constants, and the bulk, shear and Young's moduli, in a hybrid", "method": {"name": "small strains in a hybrid, starting from the crystal as relaxed in r²SCANh", "program": "dft", "run_in": "r²SCANh", "as_run": ["There are no elastic constants in r²SCANh. A strained cell's energy doesn't fit a stress that is linear in the strain, as happens near an instability. That was in r²SCAN at r²SCANh's lattice, where the cells are first relaxed, so none was run in r²SCANh."], "in_general": "The crystal is strained slightly along each independent direction, in the hybrid that relaxed it and its own magnetic order. Each cell's atoms are relaxed on a coarse k-mesh, and r²SCAN's change of stress on a fine one corrects for that, except in a magnetic or correlated insulator, or where a strain nearly closes r²SCAN's gap. The moduli are Hill's means at 0 K. The DFT code relaxes the crystal and each strained cell's atoms, and gives the stresses. Our own scripts combine them and fit the constants."}, "structure": {"origin_choice": 2, "cell": {"a": 4.389, "c": 11.112}, "sites": [["La", "2c", 0.25, 0.25, 0.2614], ["Ag", "2a", 0.75, 0.25, 0], ["Sb", "2b", 0.75, 0.25, 0.5], ["Sb", "2c", 0.25, 0.25, 0.8324]], "relaxed_in": "r²SCANh", "starting_structure": "a calculated one from the Materials Project"}, "values": {"bulk_modulus_in_GPa": null, "shear_modulus_in_GPa": null, "Young's_modulus_in_GPa": null}, "notes_on_the_results": {"notes": ["There are no elastic constants in r²SCANh. A strained cell's energy doesn't fit a stress that is linear in the strain, as happens near an instability. That was in r²SCAN at r²SCANh's lattice, where the cells are first relaxed, so none was run in r²SCANh."]}, "run_times": {"this_calculation": ["r²SCAN relaxation in a fixed cell for the elastic constants, 5 runs (8 atoms, 1,536 k-points): from 34 s (3 steps) to 3.5 min (6 steps) on 16 vCPUs (AMD EPYC), summing to 9.5 min."]}}